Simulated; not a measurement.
{"formula": "Y2PtSn", "space_group": "P2_1/m", "property": "optical response and colour of a metal", "method": {"name": "r²SCAN", "program": "dft", "known_error": "In our tests on 21 metals, its reflectance near 633 nm missed the measured one by 4 percentage points in the median, but by 19 to 28 in copper, TiN and AuAl₂, and in an earlier test by 38 in VN."}, "notes": ["The spectrum is that of independent particles, without local fields or spin–orbit coupling. The free electrons' damping isn't calculated, but taken as 0.1 eV. The transitions between bands are smeared by 0.1 eV, and their lifetimes, which would smooth peaks and dips, are left out.", "A reflectance is a flat surface's at normal incidence, and the colour is that of its mirror reflection in daylight. They and ε are means over polarisations. The film is free-standing and has that mean ε, and the sunlight is AM1.5G. The sphere is far smaller than the wavelength, and a value for a range is a mean over photon energy.", "The lowest plasmon is taken as the first energy at which ε₁ rises through zero with an ε₂ under 2, or under 5 if that zero is sharp. The strongest peak of energy loss can lie far higher. Over 8 eV ε₁ often grazes zero, so the plasmon can be many eV wide, and another zero could have counted. Its energy hasn't been tested against measurement."], "structure": {"cell": {"a": 6.067, "b": 4.352, "c": 8.157, "beta": 111.22}, "sites": [["Y", "2e", 0.205, 0.25, 0.4472], ["Y", "2e", 0.2287, 0.25, 0.9051], ["Pt", "2e", 0.6669, 0.25, 0.2945], ["Sn", "2e", 0.6751, 0.25, 0.7925]], "relaxed_in": "r²SCAN", "starting_structure": "a calculated one from the Alexandria database"}, "values": {"unscreened_plasma_energy_of_free_electrons_eV": 2.45, "least_unscreened_plasma_energy_over_polarisations_eV": 1.26, "polarisation_of_plasmon_and_onset": "in the direction in which the crystal conducts best", "lowest_plasmon_eV": 13.22, "interband_onset_eV": null, "reflectance_percent": {"450 nm": 40, "550 nm": 52, "633 nm": 54, "650 nm": 54}, "permittivity_at_633_nm": {"ε1": -1.2, "ε2": 19}, "interband_ε2": {"0.5 eV": 31, "0.75 eV": 23, "1 eV": 30, "1.25 eV": 30, "1.5 eV": 25, "2 eV": 18, "3 eV": 7.8, "5 eV": 9.9}, "plasmonic_quality_−ε1/ε2_at_633_nm": 0.06, "colour_CIELAB": {"L*": 77, "a*": -2, "b*": 12, "C*": 12}, "sunlight_absorbed_by_an_opaque_piece_percent": 47, "daylight_through_a_10_nm_film_percent": 30, "width_of_hyperbolic_range_eV": 0.02, "absorption_of_a_small_sphere_in_water_um2_per_um3": {"400 to 700 nm": 22, "700 to 1350 nm": 5.1}, "mean_interband_ε2_from_800_to_2500_nm": 28}, "ground_state": {"method": "r²SCAN", "program": "dft", "energy_above_hull_meV_per_atom": 0, "magnetic_order": "none"}, "notes_on_the_results": {"notes": ["The free electrons' plasma energy is 2.45 eV (3.0 along c, 2.7 along b and 1.3 perpendicular to the bc plane). The plasmon is given for light polarised in the direction in which the crystal conducts best. That polarisation's ε₁ first rises through zero at 1.02 eV, but with an ε₂ of 28 that is too damped to count as a plasmon. The lowest zero that is sharp, or has little loss, is the plasmon at 13.22 eV.", "Up to 8 eV, the mean ε₂ of the transitions between bands has local peaks of 32 at 1.2 eV and 10 at 4.9 eV. For light polarised in the direction in which the crystal conducts best, the ε₂ of the transitions between bands is already over 1 at 0.3 eV, the lowest energy that is looked at, so no onset is given. A clear window, in which it stays under 1 just above the plasmon, is looked for only where the plasmon lies under 5 eV.", "At 633 nm, by axis, ε is −3.9 + 14i at 10° from c, −0.63 + 22i along b and 1.0 + 20i nearly perpendicular to the bc plane. Depending on the polarisation, the reflectance runs from 54 to 56%, a contrast of 2 points.", "The absorption of a small sphere of it in water has no strong, clear peak between 0.5 and 5 eV, but rises to 46 μm² per μm³ by 5 eV. The sphere's plasmon needs ε₁ near −3.5 and a small ε₂.", "From 1.08 eV to 2.05 eV, ε₁ is negative for one polarisation and positive for another, and that is the widest of several such stretches. But to count as hyperbolic it has to be larger in size than ε₂ in both, and no such range is 0.05 eV wide. Within that stretch it comes nearest at 1.75 eV, where ε is −4.5 + 16i at 6° from c and 5.6 + 20i nearly perpendicular to the bc plane."]}, "run_times": {"this_property": ["r²SCAN single point with independent-particle optics (8 atoms, 300 k-points, 86 empty bands, k·p interpolation between the k-points): 48 min on 4 vCPUs (AMD EPYC)."]}}